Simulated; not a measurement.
{"title": "Diffusion of Os through NbC, by Nb vacancies", "series": ["Guests in NbC, on the Nb site", "Os in conducting carbides, on a metal's site"], "method": "Plane-wave PAW DFT in our DFT code, in a neutral periodic cell of the ideal crystal, of fixed size, at 0 K, with no zero-point energy or spin–orbit coupling. The learned potential PET-OMat-S 1.0 proposed starting structures, and gives none of the values. r²SCAN relaxed them with quicker settings: a 2×2×2 k-mesh, a smearing of 0.2 eV, coarser grids, larger cores for a host's late metals, and plane waves that fade out around 390 eV. r²SCAN's energies are single points at those structures, on a 5×5×5 mesh (interpolated from a coarser one) with that cutoff at 570 eV and a search for lower electronic and magnetic states, and are extrapolated from a smearing of 0.1 eV to none. PBEsol, RPBE and optB86b-vdW gave single points on the coarse mesh, with spin only where r²SCAN has moments and with those structures stretched to each one's own lattice, and take r²SCAN's correction for the mesh.", "search": "The potential found 27 forms and tried 158 paths between them. r²SCAN then made 19 relaxations, screened the saddles that could matter by single points, and made 7 climbing-image elastic bands, from bent starts. No saddle's vibrations were calculated. The search allows one vacancy, within 5.8 Å of the guest, and at most one host atom on a wrong site, so it leaves out clusters of vacancies. This is diffusion through the perfect lattice, while in a real film grain boundaries are often much faster.", "definitions": "The migration barrier is the highest saddle of the lowest path found on which the guest can travel without end, over the defect's lowest form. The pair has to travel as a whole, so the vacancy must also get round the guest, or leave it and come back. A binding energy is positive where the two attract. The activation energies are the highest saddle over the lone guest on its site, with and without the cost of making the vacancy, and hold at low temperature while few guests are paired. But where a vacancy costs less than the binding energy, most guests on these sites are paired in equilibrium, so the one with equilibrium vacancies counts from the pair, and equals the migration barrier. Clusters aren't allowed for. A guest that prefers another sort of site has to pay that difference too. A removed host atom goes to a reservoir at either of two limits. Each is where the host meets that pure element (body-centred cubic Nb; diamond) or, if that comes first, where the other element's vacancies cost nothing. Each method has its own limits, which are named as in r²SCAN. These are outer bounds, which ignore antisites, the host's other compounds and any that the guest would form. A relaxation volume is by how much the defect would swell a free crystal, and directions are on the conventional cell's three axes.", "known_errors": "Against measurements, the main method's activation energies with equilibrium vacancies, taken at a pure element's chemical potential or midway between the two and not at these records' narrower limits, were 51% off on average (2.25 eV, and at worst 101% too high, for Mo in MoSi₂) for 10 cases in TiC, ZrC, NbC, NiAl, MoSi₂, TiSi₂, CoSi₂ and TiN, and 9 were too high. That misses our mark for the values. The other functionals erred alike. The cell's size and the search's limits explain a part. The rest, which wasn't tested, is probably that real samples are off stoichiometry, and diffuse by clusters of defects or along boundaries. So diffusion in a real film may be many decades faster. The barrier wasn't checked apart from the other terms. In tests, a final mesh 1.6 times as dense moved 9 barriers by 0.01 eV on average (0.4% of their size, and 0.03 eV at most), and 21 vacancies' formation energies by 0.03 eV on average (1.4% of their size, and 0.13 eV at most). Cells of twice the size moved 14 barriers by 0.09 eV on average (3.0% of their size, and 0.39 eV at most), and 12 vacancies' formation energies by 0.07 eV on average (2.3% of their size, and 0.29 eV at most). VASP in our DFT code's place moved 7 barriers by 0.01 eV on average (0.3% of their size, and 0.02 eV at most), and 4 vacancies' formation energies by 0.01 eV on average (0.3% of their size, and 0.02 eV at most). The search can miss a lower path or form. Of 53 routes that a test searched again, twice as hard and with other potentials, 4 ended with a saddle or a resting form over 0.1 eV lower, and 2 with one that much higher, by up to 23% of the barrier. Binding energies are less sure in proportion. The denser mesh moved 7 of them by 0.03 eV on average (9% of their size, and 0.06 eV at most), and the larger cells moved 10 by 0.04 eV (10%, and 0.14 eV at most).", "host": {"name": "NbC", "structure": "rock salt", "space_group": "Fm-3m (225)", "r²SCAN lattice constants, Å": [4.482, 4.482, 4.482], "r²SCAN bulk modulus, GPa": 311, "supercell": "128 sites, at least 12.68 Å from their images", "formation energy, eV per atom": {"r²SCAN": -0.69, "PBEsol": -0.63, "RPBE": -0.61, "optB86b-vdW": -0.65}, "r²SCAN mean Bader charges, e": {"Nb": 1.85, "C": -1.85}, "r²SCAN chemical potentials, in eV from the pure elements'": {"Nb-rich (where C vacancies cost nothing)": {"Nb": -1.32, "C": -0.06}, "C-rich": {"Nb": -1.38, "C": 0.0}}}, "values": {"migration barrier, eV": {"r²SCAN": 4.24, "PBEsol": 4.57, "RPBE": 4.12, "optB86b-vdW": 4.43}, "vacancy's formation energy, eV": {"against pure Nb": {"r²SCAN": 4.43, "PBEsol": 4.94, "RPBE": 4.22, "optB86b-vdW": 4.68}, "Nb-rich (where C vacancies cost nothing)": {"r²SCAN": 3.11, "optB86b-vdW": 3.5}, "C-rich": {"r²SCAN": 3.04, "optB86b-vdW": 3.38}}, "activation energy with equilibrium vacancies, eV": {"Nb-rich (where C vacancies cost nothing)": {"r²SCAN": 7.03, "optB86b-vdW": 7.65}, "C-rich": {"r²SCAN": 6.97, "optB86b-vdW": 7.52}}, "binding energy of the lowest pair, eV": {"r²SCAN": 0.31, "PBEsol": 0.28, "RPBE": 0.3, "optB86b-vdW": 0.29}, "activation energy at a fixed concentration of vacancies, eV": {"r²SCAN": 3.93, "PBEsol": 4.29, "RPBE": 3.82, "optB86b-vdW": 4.14}, "r²SCAN binding energy of a pair 5.49 Å apart, partly with the quicker settings, eV": 0.03, "the path's highest hop that moves the guest": {"in which": "the guest moves 2.51 Å", "its top over the lowest pair, eV": {"r²SCAN": 2.95, "PBEsol": 3.15, "RPBE": 2.78, "optB86b-vdW": 3.03}}, "directions": "That barrier is for travel in all three dimensions.", "agreement": "r²SCAN, PBEsol, RPBE and optB86b-vdW put the migration barrier from 4.12 to 4.57 eV, a spread of 11% of r²SCAN's value."}, "rates": {"about": "Each is log₁₀ of a rate in s⁻¹, as ν exp(−E/kT) with that functional's energy. ν is 4.7 THz, the frequency in a sine-shaped well of the limiting hop's r²SCAN height, length and mass. That leaves out the entropy and the number of equivalent hops, which can add two or more decades, and an error of 0.1 eV is 0.75 decades at 400 °C.", "one pair's passages over the highest saddle": {"100 °C": {"r²SCAN": -44.6, "PBEsol": -49.1, "RPBE": -43.0, "optB86b-vdW": -47.2}, "400 °C": {"r²SCAN": -19.1, "PBEsol": -21.5, "RPBE": -18.2, "optB86b-vdW": -20.5}, "800 °C": {"r²SCAN": -7.2, "PBEsol": -8.8, "RPBE": -6.7, "optB86b-vdW": -8.1}}}, "the lowest form, in r²SCAN": {"form": "The guest is on a site of Nb, 0.2 Å from its centre. Empty site: Nb (4.6 Å from the guest).", "guest's nearest atoms' distances, Å": {"C": [2.14, 2.14, 2.19, 2.23, 2.33, 2.33]}, "guest's Bader charge, e": 0.77, "guest's Bader volume, Å³": 13.7, "guest's moment, μB": 0.0, "relaxation volume, Å³": -5.1, "atoms around the guest (x y z from it, Å)": "C 0.10 -2.13 0.14; C 0.09 0.14 -2.14; C -2.18 0.14 0.14; C 2.22 0.13 0.13; C 0.09 0.13 2.32; C 0.09 2.32 0.12; Nb 0.10 -2.09 -2.10; Nb -2.13 -2.06 0.13; Nb -2.13 0.13 -2.07; Nb 2.39 -2.05 0.12; Nb 2.39 0.12 -2.05; Nb 0.09 -2.10 2.39; Nb -2.15 0.14 2.35; Nb 0.09 2.39 -2.11; Nb -2.15 2.35 0.14; Nb 2.38 0.13 2.32; Nb 2.38 2.32 0.13; Nb 0.08 2.37 2.36"}, "the highest saddle, in r²SCAN": {"on a hop in which": "an atom of Nb moves 3.05 Å", "that atom's nearest atoms' distances, Å": {"C": [1.95, 2.02, 2.17, 2.18]}, "guest's nearest atoms' distances, Å": {"C": [1.99, 2.09, 2.09, 2.34, 2.36]}, "guest's Bader charge, e": 0.63, "guest's Bader volume, Å³": 13.7, "guest's moment, μB": 0.0, "relaxation volume, Å³": 3.5, "atoms around the guest (x y z from it, Å)": "C -0.21 -1.97 0.22; C -0.21 0.35 -2.05; C 2.05 0.34 0.22; C -2.28 0.39 0.32; C -0.30 0.38 2.31; Nb -1.22 2.05 1.27; C 0.03 2.78 -0.03; Nb 1.99 0.32 -1.99; Nb 2.08 -1.94 0.22; Nb -0.22 -1.95 -2.07; Nb -2.49 -1.88 0.22; Nb -0.21 -1.87 2.50; Nb -2.44 0.43 -1.99; Nb 2.00 0.42 2.45; Nb 2.07 2.61 0.25; Nb -0.24 2.63 -2.08; C 2.03 -1.92 -2.02"}, "path": {"about": "Energies here are r²SCAN's with the quicker settings, over form A, which is the lowest with the final ones. These hops can be repeated without end, and each round advances the guest by 1.58 Å along [1 0 -1] on average.", "forms": {"A": {"energy, eV": 0.0, "form": "The guest is on a site of Nb, 0.2 Å from its centre. Empty site: Nb (4.6 Å from the guest)."}, "B": {"energy, eV": 0.09, "form": "The guest is on a site of Nb, 0.33 Å from its centre. Empty site: Nb (2.8 Å from the guest)."}}, "hops": [{"from": "B", "to": "B", "in which": "an atom of Nb moves 3.05 Å", "top, eV": 4.1}, {"from": "B", "to": "B", "in which": "the guest moves 2.51 Å", "top, eV": 2.87}]}, "notes_on_the_results": {"doubts": ["In PBEsol and RPBE, unlike r²SCAN, this ideal crystal would gain by forming vacancies or its elements at any chemical potentials, so they have no values at the limits. In PBEsol that may come only from a slight distortion of the perfect supercell."]}, "run_times": ["r²SCAN relaxation of the perfect supercell, in our DFT code (128 atoms): 99 s on 16 vCPUs (AMD EPYC).", "r²SCAN single points at the full cutoff, on the fine mesh with a search for lower electronic states, and on the coarse mesh, in our DFT code, 7 runs (127 to 128 atoms): 34 to 46 s each on one H100.", "single points in PBEsol, RPBE, optB86b-vdW, in our DFT code, 4 runs (127 to 128 atoms): 10 to 25 s each on one H100.", "relaxations of a reference crystal or molecule in each functional, in our DFT code, 8 runs (1 to 8 atoms): 7 to 20 s each on 8 vCPUs (AMD EPYC, AMD EPYC 9755).", "a search for forms and paths with the learned potential PET-OMat-S 1.0, which only proposes structures (127 atoms): 2,049 s on 8 vCPUs (Intel Xeon).", "a stretch of the search for the lowest path, which is many r²SCAN relaxations and elastic bands, in our DFT code (127 atoms): 229 s on one H100.", "a search for single sites' forms with the learned potential PET-OMat-S 1.0, which only proposes structures, 2 runs (127 to 128 atoms): 61 to 439 s each on 4 vCPUs (AMD EPYC, Intel Xeon).", "r²SCAN relaxations of one site, in our DFT code, 2 runs (127 to 128 atoms): 258 to 807 s each on 8 vCPUs (AMD EPYC, AMD EPYC 9755)."]}